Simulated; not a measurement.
{"formula": "SrCaMnO4", "space_group": "I4mm", "property": "magnetic ground state among collinear orders", "method": {"name": "r²SCAN+U (U = 1.7 eV on Mn)", "program": "dft", "known_error": "On oxides and halides with a U in our tests, it told rightly whether a magnet has a net moment or is an antiferromagnet in 158 of 184, missed measured ordered moments by 0.3 μB on average, and gave an order to 10 of 11 that really have none. Its competing phases and elements may have used one too. Put on one zero, their energies agreed within 0.13 meV per atom in nine of ten, but about one magnetic run in fifty ended in another state."}, "notes": ["The moments are spins alone, and a site's is that within a sphere whose radius is about 0.4 of its atom's shortest bond.", "In our tests on oxides, the gap in r²SCAN with a U missed measured ones by 0.5 eV on average, and was about as often too wide as too narrow."], "caution": "Some of these results are doubtful; see the notes after them.", "values": {"magnetic_order": "antiferromagnetic", "kind_of_order_is_decided_in_this_method": true, "net_moment_μB_per_formula_unit": 0.0, "site_moments_μB": {"Mn": [2.51, -2.51]}, "list_of_orders": [{"order": "the ground state's order (spins opposed in all of the Mn–Mn pairs at 3.75 Å and half at 6.62 Å)", "energy_meV_per_magnetic_atom": -60}, {"order": "spins opposed in half of the Mn–Mn pairs at 3.75 Å and half at 6.62 Å", "energy_meV_per_magnetic_atom": -35}, {"order": "parallel spins", "energy_meV_per_magnetic_atom": 0}, {"order": "spins opposed in none of the Mn–Mn pairs at 3.75 Å and all at 6.62 Å", "energy_meV_per_magnetic_atom": 0.3}]}, "structure": {"cell": {"a": 3.742, "c": 12.171}, "sites": [["Sr", "2a", 0, 0, 0], ["Ca", "2a", 0, 0, 0.289], ["Mn", "2a", 0, 0, 0.648], ["O", "2a", 0, 0, 0.4855], ["O", "2a", 0, 0, 0.8037], ["O", "4b", 0, 0.5, 0.151]], "relaxed_in": "r²SCAN+U (U = 1.7 eV on Mn)", "starting_structure": "a calculated one from the Materials Project"}, "ground_state": {"method": "r²SCAN+U", "program": "dft", "energy_above_hull_meV_per_atom": 18}, "notes_on_the_results": {"notes": ["By their coarse meshes of k-points, the list's energies can be several meV off.", "Spins are opposed in all of the Mn–Mn pairs at 3.74 Å and in none at 5.29 Å. The spins form alternating (110) layers, 2.6 Å apart. The pairs that O bridges at over 140° are Mn–O–Mn at 3.74 Å (178°), all opposed.", "This is the lowest state found from nine collinear starts. The list's distances and energies, per Mn, are from rougher runs with fewer k-points, on the structure relaxed from parallel spins. With the two compared states relaxed and with the full k-points, this state lies 61 meV per Mn below parallel spins. The list leaves out the state without moments, which lies at +2800."]}}